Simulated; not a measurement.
{"series": "Atoms on a site of S, in monolayer WS₂ under 4% biaxial tension", "what_changes": "what is put in", "about": "These values are gathered from the members' own records, and the series may have further members that aren't given here. A pair of members is compared in the methods that have both. The methods disagree on it if two put it in opposite orders, each by more than any stated margin, and it's otherwise too close to tell if one is within that margin. Signs are counted likewise. A percentage is null where the mean size is within the margin. Agreement between methods doesn't show that they're right.", "quantities": [{"quantity": "the neutral defect's formation energy, with every element from its own phase, in eV", "methods_and_checks": ["Plane-wave DFT, of single defects or pairs in free-standing monolayers, in cells of 72 to 252 sites at Γ, with no spin–orbit coupling. Each charge's lowest shape and spin was searched for, and charged cells are corrected to a lone defect. HSE06, r²SCAN+rVV10 and rev-vdW-DF2 are relaxed on their own lattices. The screened hybrid, whose exact exchange follows the sheet's screening, is a single point on HSE06's structure. X_Y is X on a site of Y, v a vacancy, ad an adatom and i an interstitial. The levels missed their lab check, by about 15% of the gap against 12 that were measured on substrates, and ordered those no better than chance. HSE06's type of doping was right in 24 of 26 cases. No formation energy was checked against a measurement."], "members": [{"member": "v_S", "HSE06": 3.7, "r²SCAN+rVV10": 3.73, "rev-vdW-DF2": 3.53}, {"member": "H_S", "HSE06": 3.23, "r²SCAN+rVV10": 3.27, "rev-vdW-DF2": 3.24}, {"member": "B_S", "note": "In r²SCAN+rVV10 and rev-vdW-DF2 a carrier spreads over the cell, unlike in HSE06.", "HSE06": 3.98, "r²SCAN+rVV10": 3.88, "rev-vdW-DF2": 3.83}, {"member": "C_S", "HSE06": 3.9, "r²SCAN+rVV10": 3.77, "rev-vdW-DF2": 3.62}, {"member": "N_S", "HSE06": 2.31, "r²SCAN+rVV10": 1.91, "rev-vdW-DF2": 1.81}, {"member": "F_S", "HSE06": 0.14, "r²SCAN+rVV10": -0.16, "rev-vdW-DF2": 0.04}, {"member": "Si_S", "HSE06": 3.24, "r²SCAN+rVV10": 3.28, "rev-vdW-DF2": 3.13}, {"member": "P_S", "HSE06": 1.83, "r²SCAN+rVV10": 1.74, "rev-vdW-DF2": 1.68}, {"member": "Cl_S", "note": "A carrier spreads over the cell, so this value depends on the cell's size. In r²SCAN+rVV10 it moves by +0.27 eV from Γ to the zone's boundary.", "HSE06": 1.53, "r²SCAN+rVV10": 1.13, "rev-vdW-DF2": 1.21}, {"member": "Ge_S", "HSE06": 3.33, "r²SCAN+rVV10": 3.36, "rev-vdW-DF2": 3.17}, {"member": "As_S", "note": "A carrier spreads over the cell, so this value depends on the cell's size. In r²SCAN+rVV10 it moves by +0.06 eV from Γ to the zone's boundary.", "HSE06": 1.97, "r²SCAN+rVV10": 1.88, "rev-vdW-DF2": 1.87}, {"member": "Se_S", "HSE06": 0.24, "r²SCAN+rVV10": 0.31, "rev-vdW-DF2": 0.36}, {"member": "Br_S", "note": "A carrier spreads over the cell, so this value depends on the cell's size. In r²SCAN+rVV10 it moves by +0.26 eV from Γ to the zone's boundary.", "HSE06": 1.86, "r²SCAN+rVV10": 1.76, "rev-vdW-DF2": 1.81}, {"member": "Sb_S", "note": "A carrier spreads over the cell, so this value depends on the cell's size. In r²SCAN+rVV10 it moves by +0.07 eV from Γ to the zone's boundary.", "HSE06": 2.53, "r²SCAN+rVV10": 2.44, "rev-vdW-DF2": 2.36}, {"member": "Te_S", "HSE06": 0.9, "r²SCAN+rVV10": 1.0, "rev-vdW-DF2": 1.0}, {"member": "I_S", "note": "A carrier spreads over the cell, so this value depends on the cell's size. In r²SCAN+rVV10 it moves by +0.25 eV from Γ to the zone's boundary.", "HSE06": 2.35, "r²SCAN+rVV10": 2.3, "rev-vdW-DF2": 2.28}, {"member": "W_S", "HSE06": 6.68, "r²SCAN+rVV10": 6.74, "rev-vdW-DF2": 6.48}, {"member": "Au_S", "HSE06": 3.72, "r²SCAN+rVV10": 3.85, "rev-vdW-DF2": 3.6}], "agreement": {"margin": 0.1, "all methods": {"on_each_member's_sign": {"agree": 17, "disagree": 1}, "on_each_pair's_order": {"agree": 138, "disagree": 0, "too_close_to_tell": 15}}, "r²SCAN+rVV10 against HSE06": {"on_each_member's_sign": {"agree": 17, "disagree": 1}, "on_each_pair's_order": {"agree": 141, "disagree": 0, "too_close_to_tell": 12}, "mean_difference": -0.0694, "mean_absolute_difference_as_percent_of_the_mean_size": 4.7, "mean_absolute_difference_in_changes_between_members_as_percent_of_their_mean_size": 10.0}, "rev-vdW-DF2 against HSE06": {"on_each_member's_sign": {"agree": 17, "disagree": 0, "too_close_to_tell": 1}, "on_each_pair's_order": {"agree": 139, "disagree": 0, "too_close_to_tell": 14}, "mean_difference": -0.134, "mean_absolute_difference_as_percent_of_the_mean_size": 6.1, "mean_absolute_difference_in_changes_between_members_as_percent_of_their_mean_size": 9.0}}}, {"quantity": "the (+1/0) level, in eV above the middle of each method's own gap", "methods_and_checks": ["Plane-wave DFT, of single defects or pairs in free-standing monolayers, in cells of 72 to 252 sites at Γ, with no spin–orbit coupling. Each charge's lowest shape and spin was searched for, and charged cells are corrected to a lone defect. HSE06, r²SCAN+rVV10 and rev-vdW-DF2 are relaxed on their own lattices. The screened hybrid, whose exact exchange follows the sheet's screening, is a single point on HSE06's structure. X_Y is X on a site of Y, v a vacancy, ad an adatom and i an interstitial. The levels missed their lab check, by about 15% of the gap against 12 that were measured on substrates, and ordered those no better than chance. HSE06's type of doping was right in 24 of 26 cases. No formation energy was checked against a measurement."], "members": [{"member": "v_S", "note": "No such level was found in or near the gap."}, {"member": "H_S", "note": "HSE06's gap is 1.38 eV.", "HSE06": -0.56, "screened hybrid": -0.53, "r²SCAN+rVV10": -0.54, "rev-vdW-DF2": -0.46}, {"member": "B_S", "note": "HSE06's gap is 1.38 eV. At the charge +1 the carrier is lower when spread over the cell in HSE06, where a higher state that holds it is counted.", "HSE06": -1.1, "screened hybrid": -1.07}, {"member": "C_S", "note": "No such level was found in or near the gap."}, {"member": "N_S", "note": "HSE06's gap is 1.38 eV.", "HSE06": -0.8, "screened hybrid": -0.76, "r²SCAN+rVV10": -0.67, "rev-vdW-DF2": -0.66}, {"member": "F_S", "note": "HSE06's gap is 1.38 eV.", "HSE06": -0.21, "screened hybrid": -0.16, "r²SCAN+rVV10": -0.18, "rev-vdW-DF2": -0.12}, {"member": "Si_S", "note": "No such level was found in or near the gap."}, {"member": "P_S", "note": "No such level was found in or near the gap."}, {"member": "Cl_S", "note": "HSE06's gap is 1.38 eV. A carrier spreads over the cell, so this is a shallow, band-like level whose depth is mostly set by the cell's size, above all in the screened hybrid. In r²SCAN+rVV10 it moves by +0.26 eV from Γ to the zone's boundary.", "HSE06": 0.19, "screened hybrid": 0.18, "r²SCAN+rVV10": 0.07, "rev-vdW-DF2": 0.09}, {"member": "Ge_S", "note": "No such level was found in or near the gap."}, {"member": "As_S", "note": "No such level was found in or near the gap."}, {"member": "Se_S", "note": "No such level was found in or near the gap."}, {"member": "Br_S", "note": "HSE06's gap is 1.38 eV. A carrier spreads over the cell, so this is a shallow, band-like level whose depth is mostly set by the cell's size, above all in the screened hybrid. In r²SCAN+rVV10 it moves by +0.26 eV from Γ to the zone's boundary.", "HSE06": 0.19, "screened hybrid": 0.18, "r²SCAN+rVV10": 0.08, "rev-vdW-DF2": 0.09}, {"member": "Sb_S", "note": "No such level was found in or near the gap."}, {"member": "Te_S", "note": "No such level was found in or near the gap."}, {"member": "I_S", "note": "HSE06's gap is 1.38 eV. A carrier spreads over the cell, so this is a shallow, band-like level whose depth is mostly set by the cell's size, above all in the screened hybrid. In r²SCAN+rVV10 it moves by +0.25 eV from Γ to the zone's boundary.", "HSE06": 0.2, "screened hybrid": 0.19, "r²SCAN+rVV10": 0.08, "rev-vdW-DF2": 0.1}, {"member": "W_S", "note": "HSE06's gap is 1.38 eV. At the charge +1, r²SCAN+rVV10 has another shape or spin than HSE06, and rev-vdW-DF2 starts from that.", "HSE06": -0.62, "screened hybrid": -0.54, "r²SCAN+rVV10": -0.57, "rev-vdW-DF2": -0.58}, {"member": "Au_S", "note": "HSE06's gap is 1.38 eV.", "HSE06": -0.24, "screened hybrid": -0.22, "r²SCAN+rVV10": -0.26, "rev-vdW-DF2": -0.23}], "agreement": {"margin": 0.1, "all methods": {"on_each_member's_sign": {"agree": 6, "disagree": 0, "too_close_to_tell": 3}, "on_each_pair's_order": {"agree": 30, "disagree": 0, "too_close_to_tell": 6}}, "screened hybrid against HSE06": {"on_each_member's_sign": {"agree": 9, "disagree": 0}, "on_each_pair's_order": {"agree": 31, "disagree": 0, "too_close_to_tell": 5}, "mean_difference": 0.0244, "mean_absolute_difference_as_percent_of_the_mean_size": 6.8, "mean_absolute_difference_in_changes_between_members_as_percent_of_their_mean_size": 6.4}, "r²SCAN+rVV10 against HSE06": {"on_each_member's_sign": {"agree": 5, "disagree": 0, "too_close_to_tell": 3}, "on_each_pair's_order": {"agree": 22, "disagree": 0, "too_close_to_tell": 6}, "mean_difference": -0.0175, "mean_absolute_difference_as_percent_of_the_mean_size": 19.9, "mean_absolute_difference_in_changes_between_members_as_percent_of_their_mean_size": 23.0}, "rev-vdW-DF2 against HSE06": {"on_each_member's_sign": {"agree": 5, "disagree": 0, "too_close_to_tell": 3}, "on_each_pair's_order": {"agree": 22, "disagree": 0, "too_close_to_tell": 6}, "mean_difference": 0.01, "mean_absolute_difference_as_percent_of_the_mean_size": 22.6, "mean_absolute_difference_in_changes_between_members_as_percent_of_their_mean_size": 24.6}}}, {"quantity": "the (0/-1) level, in eV above the middle of each method's own gap", "methods_and_checks": ["Plane-wave DFT, of single defects or pairs in free-standing monolayers, in cells of 72 to 252 sites at Γ, with no spin–orbit coupling. Each charge's lowest shape and spin was searched for, and charged cells are corrected to a lone defect. HSE06, r²SCAN+rVV10 and rev-vdW-DF2 are relaxed on their own lattices. The screened hybrid, whose exact exchange follows the sheet's screening, is a single point on HSE06's structure. X_Y is X on a site of Y, v a vacancy, ad an adatom and i an interstitial. The levels missed their lab check, by about 15% of the gap against 12 that were measured on substrates, and ordered those no better than chance. HSE06's type of doping was right in 24 of 26 cases. No formation energy was checked against a measurement."], "members": [{"member": "v_S", "note": "HSE06's gap is 1.38 eV.", "HSE06": 0.72, "screened hybrid": 0.72, "r²SCAN+rVV10": 0.7, "rev-vdW-DF2": 0.77}, {"member": "H_S", "note": "HSE06's gap is 1.38 eV.", "HSE06": 0.63, "screened hybrid": 0.64, "r²SCAN+rVV10": 0.61, "rev-vdW-DF2": 0.67}, {"member": "B_S", "note": "HSE06's gap is 1.38 eV. In r²SCAN+rVV10, rev-vdW-DF2 and r²SCAN+rVV10 with spin–orbit coupling a carrier spreads over the cell, unlike in HSE06.", "HSE06": -0.18, "screened hybrid": -0.14, "r²SCAN+rVV10": -0.1, "rev-vdW-DF2": -0.11}, {"member": "C_S", "note": "HSE06's gap is 1.38 eV.", "HSE06": 0.56, "screened hybrid": 0.5, "r²SCAN+rVV10": 0.51, "rev-vdW-DF2": 0.57}, {"member": "N_S", "note": "HSE06's gap is 1.38 eV.", "HSE06": 0.12, "screened hybrid": 0.14, "r²SCAN+rVV10": 0.17, "rev-vdW-DF2": 0.17}, {"member": "F_S", "note": "No such level was found in or near the gap."}, {"member": "Si_S", "note": "HSE06's gap is 1.38 eV.", "HSE06": 0.38, "screened hybrid": 0.32, "r²SCAN+rVV10": 0.33, "rev-vdW-DF2": 0.39}, {"member": "P_S", "note": "HSE06's gap is 1.38 eV.", "HSE06": -0.13, "screened hybrid": -0.09, "r²SCAN+rVV10": -0.03, "rev-vdW-DF2": -0.04}, {"member": "Cl_S", "note": "No such level was found in or near the gap."}, {"member": "Ge_S", "note": "HSE06's gap is 1.38 eV.", "HSE06": 0.24, "screened hybrid": 0.19, "r²SCAN+rVV10": 0.2, "rev-vdW-DF2": 0.26}, {"member": "As_S", "note": "HSE06's gap is 1.38 eV. A carrier spreads over the cell, so this is a shallow, band-like level whose depth is mostly set by the cell's size, above all in the screened hybrid. In r²SCAN+rVV10 it moves by -0.06 eV from Γ to the zone's boundary.", "HSE06": -0.2, "screened hybrid": -0.16, "r²SCAN+rVV10": -0.07, "rev-vdW-DF2": -0.08}, {"member": "Se_S", "note": "No such level was found in or near the gap."}, {"member": "Br_S", "note": "No such level was found in or near the gap."}, {"member": "Sb_S", "note": "HSE06's gap is 1.38 eV. A carrier spreads over the cell, so this is a shallow, band-like level whose depth is mostly set by the cell's size, above all in the screened hybrid. In r²SCAN+rVV10 it moves by -0.07 eV from Γ to the zone's boundary.", "HSE06": -0.21, "screened hybrid": -0.18, "r²SCAN+rVV10": -0.09, "rev-vdW-DF2": -0.09}, {"member": "Te_S", "note": "No such level was found in or near the gap."}, {"member": "I_S", "note": "No such level was found in or near the gap."}, {"member": "W_S", "note": "HSE06's gap is 1.38 eV.", "HSE06": 0.65, "screened hybrid": 0.63, "r²SCAN+rVV10": 0.56, "rev-vdW-DF2": 0.59}, {"member": "Au_S", "note": "HSE06's gap is 1.38 eV.", "HSE06": 0.67, "screened hybrid": 0.68, "r²SCAN+rVV10": 0.62, "rev-vdW-DF2": 0.66}], "agreement": {"margin": 0.1, "all methods": {"on_each_member's_sign": {"agree": 8, "disagree": 0, "too_close_to_tell": 4}, "on_each_pair's_order": {"agree": 50, "disagree": 0, "too_close_to_tell": 16}}, "screened hybrid against HSE06": {"on_each_member's_sign": {"agree": 11, "disagree": 0, "too_close_to_tell": 1}, "on_each_pair's_order": {"agree": 51, "disagree": 0, "too_close_to_tell": 15}, "mean_difference": 0.0, "mean_absolute_difference_as_percent_of_the_mean_size": 8.1, "mean_absolute_difference_in_changes_between_members_as_percent_of_their_mean_size": 10.1}, "r²SCAN+rVV10 against HSE06": {"on_each_member's_sign": {"agree": 8, "disagree": 0, "too_close_to_tell": 4}, "on_each_pair's_order": {"agree": 51, "disagree": 0, "too_close_to_tell": 15}, "mean_difference": 0.0133, "mean_absolute_difference_as_percent_of_the_mean_size": 17.1, "mean_absolute_difference_in_changes_between_members_as_percent_of_their_mean_size": 20.3}, "rev-vdW-DF2 against HSE06": {"on_each_member's_sign": {"agree": 9, "disagree": 0, "too_close_to_tell": 3}, "on_each_pair's_order": {"agree": 50, "disagree": 0, "too_close_to_tell": 16}, "mean_difference": 0.0425, "mean_absolute_difference_as_percent_of_the_mean_size": 13.9, "mean_absolute_difference_in_changes_between_members_as_percent_of_their_mean_size": 14.1}}}]}